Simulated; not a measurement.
{"formula": "MnAu3", "space_group": "P4/mmm", "property": "electric field gradients and quadrupole couplings", "method": {"name": "r²SCAN", "program": "dft", "known_error": "In our tests on 74 crystals, none a known magnet or with a U, 83 quadrupole couplings lay typically 10% from the measured ones, but small ones can be far off, and in four salts with nearly degenerate d orbitals Fe's Mössbauer splittings were mostly 1.6 to 3 times too large."}, "notes": ["Spin–orbit coupling is left out, which can move the gradients at and beside Au. In our tests it moved some heavy elements' by next to nothing, and Bi's in Bi₂Se₃ by over half.", "The gradients are those of the magnetic state, whose order, uneven filling of the orbitals or slight distortion can give a site a gradient or an asymmetry that the structure's symmetry forbids. An NQR line leaves out the hyperfine field of that order, which would split it.", "The remaining notes are on the crystal's structure and ground state.", "r²SCAN can give a metal moments that are too large, or that the real one lacks, and can choose the wrong order."], "caution": "Some of these results are doubtful; see the notes after them.", "structure": {"cell": {"a": 3.422, "c": 5.847}, "sites": [["Mn", "1a", 0, 0, 0], ["Au", "1b", 0, 0, 0.5], ["Au", "2h", 0.5, 0.5, 0.2404]], "relaxed_in": "r²SCAN", "starting_structure": "a calculated one from the Alexandria database"}, "values": {"sites": null}, "ground_state": {"method": "r²SCAN", "program": "dft", "energy_above_hull_meV_per_atom": 25, "magnetic_order": "antiferromagnetic"}, "notes_on_the_results": {"notes": ["The gradients are for atoms at rest. Vzz is the tensor's principal value of largest size, in 10²¹ V/m², and η its asymmetry. C_Q is the size of eQVzz/h, for ¹⁹⁷Au, which has spin 3/2 and Q = +547 mb (Stone, IAEA, INDC(NDS)-0833, 2021). A site's number counts its element's sites in the structure's order. None is given as a value, since a gradient at Au didn't settle.", "The gradient at Au1 didn't settle, since its Vzz of about +0.23 changes by 0.08 on a coarser mesh of k-points.", "At Au2, Vzz = −12.2 along c (towards a neighbouring Au) and η = 0.01, so ¹⁹⁷Au has C_Q = 161 MHz and its NQR line at 80.5 MHz.", "By Löwdin's projections, Au2's d orbitals hold 9.74 electrons, and dxy + dx²−y² − (dxz + dyz)/2 − dz² is +0.01, with z along the axis of Vzz. These counts move charge from anions to cations, so they compare only between sites with like neighbours, and to about 0.03 electron. A positive imbalance makes Vzz more positive, but uneven p orbitals, which aren't counted, often outweigh it.", "Vzz at other sites: Mn +0.02 (with η = 0.94, so of unsure sign).", "At another element's site that isn't called unsure, a coarser mesh of k-points may change the gradient by up to a quarter, or by 0.04 × 10²¹ V/m² where it is small.", "The remaining notes are on the crystal's structure and ground state.", "The crystal's relaxation began in space group Pmmm with 4 atoms in the primitive cell, and ended within 0.03 Å of the higher symmetry of space group P4/mmm.", "Another structure of this formula, one from OQMD in space group Pmmn, lies 15 meV per atom below the crystal."]}, "run_times": {"this_property": ["r²SCAN single point with electric field gradients, 2 runs (8 atoms, spin-polarised, 800 eV cutoff): 58 s (1,352 k-points) and 2.1 min (2,880 k-points) on 16 vCPUs (Intel Xeon).", "r²SCAN single point (8 atoms, 1,456 k-points, spin-polarised): 52 s on 16 vCPUs (AMD EPYC).", "Together these used 63 vCPU-minutes."]}}